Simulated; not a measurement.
{"formula": "Zr3Fe8Ga", "space_group": "P3m1", "property": "orbital make-up of the electronic states", "method": {"name": "r²SCAN, with Löwdin's projections of the states", "program": "our DFT code", "known_error": "In our tests on 61 crystals, our DFT code and VASP agreed within 0.05 eV on a centre and 1 point on a share nine times in ten, but another choice of orbitals often changes a share by 10 to 60% of itself, and typically moves a centre by 0.1 eV, or by 0.3 for an early metal's d and 0.7 for a metal's p."}, "notes": ["Our DFT code projects the states on free atoms' orbitals, made orthogonal by Löwdin's method, and our own script averages over energy, so counts and shares are approximate.", "A shell's centre is the mean energy of the middle 80% of its filled states, over all its element's atoms, and its marks are the means around their 10% and 90% points. Its count includes its share of the bonds, so a formally empty shell has one too.", "Energies are from the Fermi level, and states are counted down to −12 eV, or −17 for Zr 4d, Ga 4s and Ga 4p. A shell may have gaps between its marks, so its centre is a mean and needn't be a level. Weight in a distant band can pull a mark far out, and the centre too.", "Densities of states are of both spins, and are converged to about 5%, except beside narrow peaks and in dips. Those at the Fermi level are averaged over about 0.1 eV, so beside a steep edge they take in its tail.", "The rest of the states lies in shells that aren't named, such as most elements' outer s, or in no orbital, as between the atoms. Most metals' empty p shells aren't projected on, so their neighbours' counts and shares take in part of that weight.", "The remaining notes are on the crystal's structure and ground state.", "r²SCAN puts the magnetic metals Cr, Fe and Co too low in energy beside many of their compounds, so one that has been made can seem unstable, most of all where that element is among its competing phases.", "r²SCAN can give a metal moments that are too large, or that the real one lacks, and can choose the wrong order."], "caution": "The crystal's structure or ground state is in some doubt; see the notes after the results.", "structure": {"cell": {"a": 4.965, "c": 8.082}, "sites": [["Zr", "1a", 0, 0, 0], ["Zr", "1a", 0, 0, 0.385], ["Zr", "1b", "1/3", "2/3", 0.5224], ["Fe", "1c", "2/3", "1/3", 0.4451], ["Fe", "1c", "2/3", "1/3", 0.945], ["Fe", "3d", 0.4984, 0.5016, 0.1949], ["Fe", "3d", 0.833, 0.167, 0.6975], ["Ga", "1b", "1/3", "2/3", 0.8925]], "relaxed_in": "r²SCAN", "starting_structure": "a calculated one, made by putting other elements into a structure from the Materials Project or the Crystallography Open Database and relaxing it with the learned potential PET-OMat"}, "values": {"filled_shells": {"Zr 4d": {"electrons_per_atom": 3.2, "centre_eV": -2.3, "lower_mark_eV": -4.5, "upper_mark_eV": -0.6}, "Fe 3d": {"electrons_per_atom": 6.8, "centre_eV": -2.39, "lower_mark_eV": -4.1, "upper_mark_eV": -0.8}, "Ga 4s": {"electrons_per_atom": 1.3, "centre_eV": -6.93, "lower_mark_eV": -8.4, "upper_mark_eV": -2.5}, "Ga 4p": {"electrons_per_atom": 2.6, "centre_eV": -3.24, "lower_mark_eV": -5.6, "upper_mark_eV": -0.8}}, "states_at_the_fermi_level_per_eV_per_atom": 0.58, "mean_states_per_eV_per_atom_in_ranges_from_the_fermi_level": {"−1.5 to 0 eV": 1.21, "−0.3 to 0 eV": 0.82, "0 to 0.3 eV": 0.58, "0 to 1.5 eV": 0.79}, "shares_at_the_fermi_level_percent": {"Fe 3d": 60, "Zr 4d": 19, "Ga 4p": 4, "the rest": 16}, "states_at_the_fermi_level_per_eV_per_atom_of_its_element": {"Zr 4d": 0.43, "Fe 3d": 0.52, "Ga 4s": 0.028, "Ga 4p": 0.3}}, "ground_state": {"method": "r²SCAN", "program": "our DFT code", "energy_above_hull_meV_per_atom": 75, "magnetic_order": "ferrimagnetic"}, "notes_on_the_results": {"notes": ["Within 1.5 eV of the Fermi level the density of states, per eV and atom and averaged over about 0.1 eV, is highest (1.93) at −1.10 eV. Within 1.5 eV of the Fermi level it is lowest (0.48) at +0.45 eV.", "The remaining notes are on the crystal's structure and ground state.", "Another structure of this formula, one built by analogy with a form of Zr₃Fe₈Al, in space group R3m, lies 18 meV per atom below the crystal."]}, "run_times": {"this_property": ["Our DFT code, r²SCAN single point with density of states (12 atoms, 320 k-points, 1,800-point k-mesh for the density of states, spin-polarised): 55 s on 16 vCPUs (AMD EPYC)."]}}